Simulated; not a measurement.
{"formula": "RbI", "space_group": "Fm-3m", "property": "the optical frequencies, with the atoms that move in each", "method": {"name": "lattice dynamics at Γ, starting from the crystal as relaxed in rVV10", "program": "VASP 6.6.1", "run_in": "rVV10", "as_run": ["VASP calculated the vibrations at Γ from displacements in rVV10, for the relaxed crystal."], "in_general": "The harmonic frequencies at the zone centre of the primitive cell are calculated in the ground state's own method and magnetic order, for a metal or an insulator. They leave out the longitudinal shift, anharmonicity and the rest of the zone, so they can't show that a crystal is stable. Against 15 or more crystals' measurements, r²SCAN's and HSE06's highest frequency was typically 2 or 3% off, more if soft. Our DFT code gives the force constants, or VASP the forces on displaced atoms, from which our own scripts take them. The scripts impose the crystal's symmetry and the acoustic sum rule, and find the modes."}, "notes": ["VASP calculated the vibrations at Γ from displacements in rVV10, for the relaxed crystal."], "structure": {"cell": {"a": 7.306}, "sites": [["Rb", "4a", 0, 0, 0], ["I", "4b", 0.5, 0.5, 0.5]], "relaxed_in": "rVV10", "starting_structure": "a measured one from the Crystallography Open Database"}, "values": {"lowest_optical_vibration_at_Γ_in_cm⁻¹": 83, "highest_vibration_at_Γ_without_the_longitudinal_shift_in_cm⁻¹": 83}, "notes_on_the_results": {"notes": ["Optical vibrations at Γ in cm⁻¹: 83 (×3). Its kinetic energy is 60% Rb and 40% I. In a polar crystal these are the transverse frequencies.", "Each element's frequency in cm⁻¹, if one of its atoms moved in every primitive cell, all in step, with the other atoms held, as a root mean square over sites and directions: Rb 64 and I 53. The root mean square of all the frequencies at Γ, with the three acoustic ones as zero, is 59 cm⁻¹."]}, "run_times": {"this_calculation": ["VASP, rVV10 forces in one displaced cell for Γ phonons, 2 runs (2 atoms, 5×5×5 k-mesh): 38 to 48 s each on 16 vCPUs."]}}